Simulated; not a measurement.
{"formula": "Ca3La3Pt4", "space_group": "Amm2", "property": "optical response and colour of a metal", "method": {"name": "r²SCAN", "program": "dft", "known_error": "In our tests on 21 metals, its reflectance near 633 nm missed the measured one by 4 percentage points in the median, but by 19 to 28 in copper, TiN and AuAl₂, and in an earlier test by 38 in VN."}, "notes": ["The spectrum is that of independent particles, without local fields or spin–orbit coupling. The free electrons' damping isn't calculated, but taken as 0.1 eV. The transitions between bands are smeared by 0.1 eV, and their lifetimes, which would smooth peaks and dips, are left out.", "A reflectance is a flat surface's at normal incidence, and the colour is that of its mirror reflection in daylight. They and ε are means over polarisations. The film is free-standing and has that mean ε, and the sunlight is AM1.5G. The sphere is far smaller than the wavelength, and a value for a range is a mean over photon energy. The dip is the lowest clear local minimum from 390 to 750 nm, and its place is only rough.", "r²SCAN misplaces the f levels of La, so the transitions from or to them are unreliable.", "The lowest plasmon is taken as the first energy at which ε₁ rises through zero with an ε₂ under 2, or under 5 if that zero is sharp. The strongest peak of energy loss can lie far higher. Over 8 eV ε₁ often grazes zero, so the plasmon can be many eV wide, and another zero could have counted. Its energy hasn't been tested against measurement."], "structure": {"cell": {"a": 4.107, "b": 11.192, "c": 11.396}, "sites": [["Ca", "2a", 0, 0, 0], ["Ca", "4e", 0.5, 0.2435, 0.0879], ["La", "2a", 0, 0, 0.6852], ["La", "4d", 0, 0.159, 0.3395], ["Pt", "2b", 0.5, 0, 0.2064], ["Pt", "2b", 0.5, 0, 0.4823], ["Pt", "4e", 0.5, 0.1399, 0.835]], "relaxed_in": "r²SCAN", "starting_structure": "a calculated one from the Alexandria database"}, "values": {"unscreened_plasma_energy_of_free_electrons_eV": 2.37, "least_unscreened_plasma_energy_over_polarisations_eV": 2.06, "polarisation_of_plasmon_and_onset": "along a", "lowest_plasmon_eV": 10.87, "interband_onset_eV": null, "reflectance_percent": {"450 nm": 39, "550 nm": 42, "633 nm": 52, "650 nm": 55}, "permittivity_at_633_nm": {"ε1": -4.1, "ε2": 10}, "dip_in_reflectance": {"wavelength_nm": 470, "reflectance_percent": 38}, "interband_ε2": {"0.5 eV": 63, "0.75 eV": 44, "1 eV": 34, "1.25 eV": 28, "1.5 eV": 23, "2 eV": 9.5, "3 eV": 11, "5 eV": 7.1}, "plasmonic_quality_−ε1/ε2_at_633_nm": 0.4, "colour_CIELAB": {"L*": 72, "a*": 4, "b*": 5, "C*": 6}, "sunlight_absorbed_by_an_opaque_piece_percent": 45, "daylight_through_a_10_nm_film_percent": 40, "width_of_hyperbolic_range_eV": 0.0, "absorption_of_a_small_sphere_in_water_um2_per_um3": {"400 to 700 nm": 21, "700 to 1350 nm": 5.9}, "mean_interband_ε2_from_800_to_2500_nm": 36}, "ground_state": {"method": "r²SCAN", "program": "dft", "energy_above_hull_meV_per_atom": 34, "magnetic_order": "none"}, "notes_on_the_results": {"notes": ["The free electrons' plasma energy is 2.37 eV (2.6 along a, 2.4 along b and 2.1 along c). The plasmon is given for light polarised along a, where the crystal conducts best. That polarisation's ε₁ first rises through zero at 0.89 eV, but with an ε₂ of 35 that is too damped to count as a plasmon. The lowest zero that is sharp, or has little loss, is the plasmon at 10.87 eV.", "For light polarised along a, the ε₂ of the transitions between bands is already over 1 at 0.3 eV, the lowest energy that is looked at, so no onset is given. A clear window, in which it stays under 1 just above the plasmon, is looked for only where the plasmon lies under 5 eV.", "At 633 nm, by axis, ε is −8.2 + 11i along a, −0.97 + 9.9i along b and −3.0 + 8.9i along c. Depending on the polarisation, it reflects 63% along a, 44% along b and 49% along c, a contrast of 19 points.", "The absorption of a small sphere of it in water has no strong, clear peak between 0.5 and 5 eV, but rises to 71 μm² per μm³ by 5 eV. The sphere's plasmon needs ε₁ near −3.5 and a small ε₂.", "From 3.41 eV to 4.07 eV, ε₁ is negative for one polarisation and positive for another, and that is the widest of several such stretches. But to count as hyperbolic it has to be larger in size than ε₂ in both, and no such range is 0.05 eV wide. Within that stretch it comes nearest at 3.80 eV, where ε is −1.5 + 11i along a, −0.12 + 10i along b and 1.3 + 8.9i along c."]}, "run_times": {"this_property": ["r²SCAN single point with independent-particle optics (10 atoms, 224 k-points, 112-point k-mesh for the optics, 213 bands, k·p interpolation between the k-points): 3.1 min on 4 vCPUs (AMD EPYC)."]}}